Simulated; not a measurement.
{"formula": "C4H5CuN2S3", "space_group": "P2_1/c", "property": "electric field gradients and quadrupole couplings", "method": {"name": "r²SCAN+rVV10", "program": "dft", "known_error": "In our tests on 74 crystals, 83 quadrupole couplings of various elements lay typically 10% from the measured ones, and within 25% four times in five, though small ones can be far off."}, "notes": ["The gradients are for atoms at rest. Vzz is the tensor's principal value of largest size. A coupling is the size of eQVzz/h, for the isotope's tabulated quadrupole moment Q (Stone, IAEA, INDC(NDS)-0833, 2021). A site's number counts its element's sites in the structure's order.", "Our tests had no ²H, and no ¹⁴N in a molecule. Where water or a CH₃, NH₃ or NH₄ group turns, a measured coupling is an average, and can be far smaller.", "The remaining notes are on the crystal's structure and ground state.", "r²SCAN+rVV10 puts Cu's and Ag's filled d levels too high, so such a compound's gap is typically 0.6 to 1.1 eV too narrow, and can close."], "caution": "Some of these results are doubtful; see the notes after them.", "structure": {"cell": {"a": 5.797, "b": 19.68, "c": 6.655, "beta": 105.34}, "sites": [["Cu", "4e", 0.1744, 0.2007, 0.2008], ["C", "4e", 0.2256, 0.142, 0.7883], ["C", "4e", 0.31, 0.6519, 0.2388], ["C", "4e", 0.3947, 0.0302, 0.6979], ["C", "4e", 0.4345, 0.59, 0.779], ["N", "4e", 0.4193, 0.1501, 0.722], ["N", "4e", 0.4948, 0.6776, 0.2449], ["H", "4e", 0.2952, 0.5874, 0.6314], ["H", "4e", 0.2964, 0.0208, 0.5363], ["H", "4e", 0.3493, 0.5933, 0.9062], ["H", "4e", 0.4761, 0.1975, 0.6975], ["H", "4e", 0.4837, 0.516, 0.2685], ["S", "4e", 0.0436, 0.2054, 0.8253], ["S", "4e", 0.0569, 0.8867, 0.7271], ["S", "4e", 0.1761, 0.0566, 0.8359]], "relaxed_in": "r²SCAN+rVV10", "starting_structure": "a measured one from the Crystallography Open Database"}, "values": {"sites": {"Cu": {"Vzz_1e21_V_per_m2": 4.02, "asymmetry": 0.96, "Vzz_axis": "at 81° to its shortest bond (to N)", "isotope": "63Cu", "quadrupole_coupling_size_MHz": 21.4, "highest_NQR_line_MHz": 12.2}, "C1": {"Vzz_1e21_V_per_m2": 2.4, "asymmetry": 0.44}, "C2": {"Vzz_1e21_V_per_m2": -2.95, "asymmetry": 0.03}, "C3": {"Vzz_1e21_V_per_m2": 2.91, "asymmetry": 0.32}, "C4": {"Vzz_1e21_V_per_m2": 3.33, "asymmetry": 0.41}, "N1": {"Vzz_1e21_V_per_m2": -6.84, "asymmetry": 0.24, "isotope": "14N", "quadrupole_coupling_size_MHz": 3.38, "highest_NQR_line_MHz": 2.74}, "N2": {"Vzz_1e21_V_per_m2": -2.91, "asymmetry": 0.39, "isotope": "14N", "quadrupole_coupling_size_MHz": 1.44, "highest_NQR_line_MHz": 1.22}, "H1": {"Vzz_1e21_V_per_m2": 2.56, "asymmetry": 0.05, "isotope": "2H", "quadrupole_coupling_size_MHz": 0.177, "highest_NQR_line_MHz": 0.135}, "H2": {"Vzz_1e21_V_per_m2": 2.71, "asymmetry": 0.03, "isotope": "2H", "quadrupole_coupling_size_MHz": 0.188, "highest_NQR_line_MHz": 0.142}, "H3": {"Vzz_1e21_V_per_m2": 2.72, "asymmetry": 0.05, "isotope": "2H", "quadrupole_coupling_size_MHz": 0.188, "highest_NQR_line_MHz": 0.143}, "H4": {"Vzz_1e21_V_per_m2": 3.4, "asymmetry": 0.16, "isotope": "2H", "quadrupole_coupling_size_MHz": 0.235, "highest_NQR_line_MHz": 0.186}, "H5": {"Vzz_1e21_V_per_m2": 2.73, "asymmetry": 0.02, "isotope": "2H", "quadrupole_coupling_size_MHz": 0.188, "highest_NQR_line_MHz": 0.142}, "S1": {"Vzz_1e21_V_per_m2": 19.0, "asymmetry": 0.6, "isotope": "33S", "quadrupole_coupling_size_MHz": 31.9, "highest_NQR_line_MHz": 16.9}, "S2": {"Vzz_1e21_V_per_m2": 21.5, "asymmetry": 0.25, "isotope": "33S", "quadrupole_coupling_size_MHz": 36.0, "highest_NQR_line_MHz": 18.2}, "S3": {"Vzz_1e21_V_per_m2": -22.1, "asymmetry": 0.85, "isotope": "33S", "quadrupole_coupling_size_MHz": 37.2, "highest_NQR_line_MHz": 20.7}}}, "ground_state": {"method": "r²SCAN+rVV10", "program": "dft", "energy_above_hull_meV_per_atom": 188, "magnetic_order": "none"}, "notes_on_the_results": {"notes": ["By Löwdin's projections, Cu's d orbitals hold 9.75 electrons, and dxy + dx²−y² − (dxz + dyz)/2 − dz² is −0.03, with z along the axis of Vzz. These counts move charge from anions to cations, so they compare only between sites with like neighbours, and to about 0.03 electron. A positive imbalance makes Vzz more positive, but uneven p orbitals, which aren't counted, often outweigh it.", "Where the asymmetry is near 1, Vzz's sign and axis say little.", "The remaining notes are on the crystal's structure and ground state.", "Its volume ends 6% smaller than in the measured structure from which it began. The calculation leaves out thermal and zero-point expansion."]}, "run_times": {"this_property": ["r²SCAN+rVV10 single point with electric field gradients (60 atoms, 56 k-points): 32 s on 16 vCPUs (AMD EPYC).", "r²SCAN+rVV10 single point (60 atoms, 56 k-points): 47 s on 16 vCPUs (AMD EPYC).", "Together these used 21 vCPU-minutes."]}}